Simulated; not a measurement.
{"formula": "Sc8AuGa2", "space_group": "C2/m", "property": "orbital make-up of the electronic states", "method": {"name": "r²SCAN, with Löwdin's projections of the states", "program": "our DFT code", "known_error": "In our tests on 61 crystals, our DFT code and VASP agreed within 0.05 eV on a centre and 1 point on a share nine times in ten, but another choice of orbitals often changes a share by 10 to 60% of itself, and typically moves a centre by 0.1 eV, or by 0.3 for an early metal's d and 0.7 for a metal's p."}, "notes": ["Our DFT code projects the states on free atoms' orbitals, made orthogonal by Löwdin's method, and our own script averages over energy, so counts and shares are approximate.", "A shell's centre is the mean energy of the middle 80% of its filled states, over all its element's atoms, and its marks are the means around their 10% and 90% points. Its count includes its share of the bonds, so a formally empty shell has one too.", "Energies are from the Fermi level, and states are counted down to −12 eV, or −17 for Sc 3d, Ga 4s and Ga 4p. A shell may have gaps between its marks, so its centre is a mean and needn't be a level. Weight in a distant band can pull a mark far out, and the centre too.", "Densities of states are of both spins, and are converged to about 5%, except beside narrow peaks and in dips. Those at the Fermi level are averaged over about 0.1 eV, so beside a steep edge they take in its tail.", "The rest of the states lies in shells that aren't named, such as most elements' outer s, or in no orbital, as between the atoms. Most metals' empty p shells aren't projected on, so their neighbours' counts and shares take in part of that weight.", "The d shell of Sc is wide enough to take in part of the neighbours' states, so its weight in the filled states and at the Fermi level can be too high.", "These states are calculated without spin–orbit coupling, which would split Au 5d."], "caution": "The crystal's structure or ground state is in some doubt; see the notes after the results.", "structure": {"cell": {"a": 17.231, "b": 4.607, "c": 6.292, "beta": 104.27}, "sites": [["Sc", "4i", 0.0933, 0, 0.4681], ["Sc", "4i", 0.16, 0, 0.9784], ["Sc", "4i", 0.2893, 0, 0.6822], ["Sc", "4i", 0.4762, 0, 0.2305], ["Au", "2a", 0, 0, 0], ["Ga", "4i", 0.3161, 0, 0.2613]], "relaxed_in": "r²SCAN", "starting_structure": "a calculated one from the Alexandria database"}, "values": {"filled_shells": {"Sc 3d": {"electrons_per_atom": 1.8, "centre_eV": -1.21, "lower_mark_eV": -4.2, "upper_mark_eV": -0.2}, "Au 5d": {"electrons_per_atom": 9.5, "centre_eV": -5.46, "lower_mark_eV": -5.6, "upper_mark_eV": -5.3}, "Ga 4s": {"electrons_per_atom": 1.3, "centre_eV": -6.61, "lower_mark_eV": -7.4, "upper_mark_eV": -4.3}, "Ga 4p": {"electrons_per_atom": 2.9, "centre_eV": -2.04, "lower_mark_eV": -3.4, "upper_mark_eV": -0.8}}, "states_at_the_fermi_level_per_eV_per_atom": 0.71, "mean_states_per_eV_per_atom_in_ranges_from_the_fermi_level": {"−1.5 to 0 eV": 0.86, "−0.3 to 0 eV": 1.0, "0 to 0.3 eV": 0.95, "0 to 1.5 eV": 1.24}, "shares_at_the_fermi_level_percent": {"Sc 3d": 80, "Ga 4p": 4, "Au 5d": 2, "the rest": 13}, "states_at_the_fermi_level_per_eV_per_atom_of_its_element": {"Sc 3d": 0.79, "Au 5d": 0.15, "Ga 4s": 0.012, "Ga 4p": 0.16}}, "ground_state": {"method": "r²SCAN", "program": "our DFT code", "energy_above_hull_meV_per_atom": 96, "magnetic_order": "antiferromagnetic"}, "notes_on_the_results": {"notes": ["Within 1.5 eV of the Fermi level the density of states, per eV and atom and averaged over about 0.1 eV, is highest (1.43) at +1.15 eV. Within 1.5 eV of the Fermi level it is lowest (0.49) at −0.75 eV.", "The remaining notes are on the crystal's structure and ground state.", "DFT often gives a metal weak moments that the real one lacks, so this one's may not be real."]}, "run_times": {"this_property": ["Our DFT code, r²SCAN single point with density of states (22 atoms, 144 k-points, 616-point k-mesh for the density of states, spin-polarised): 7.7 min on 16 vCPUs (AMD EPYC)."]}}